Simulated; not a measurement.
{"formula": "IrAgGa4", "space_group": "Cmmm", "property": "relaxed structure and formation energy", "method": {"name": "r²SCAN", "program": "dft", "known_error": "On alloys and other crystals with few anions or none in our tests, it missed measured formation enthalpies by 0.05 eV per atom and volumes by 1.5% on average. Its competing phases and elements may have used any of our builds. Put on one zero, their energies agreed within 0.13 meV per atom in nine of ten, but about one magnetic run in fifty ended in another state."}, "notes": ["The values with spin–orbit coupling rest on a further run, with no atom moved. All the others leave it out.", "The hull is built from a list of measured and predicted phases of these elements, in the same method. Most of those were relaxed by a learned potential and then loosely by DFT, which in a few left the potential's cell as it was.", "In our tests the cohesive energies of 22 transition metals missed by 0.4 eV per atom on average, and a compound carries its elements' errors in proportion.", "The states at the Fermi level are averaged over about 0.1 eV.", "The formation energy is relative to fcc Ir, fcc Ag and α-Ga.", "Our list of phases has no other structure of this formula, so none was compared."], "values": {"formation_energy_eV_per_atom": -0.184, "energy_above_hull_meV_per_atom": 97, "cohesive_energy_eV_per_atom": 3.74, "band_gap_eV": 0.0, "states_at_fermi_level_per_eV_per_atom": 0.24, "unenhanced_sommerfeld_coefficient_mJ_per_K2_per_mol_of_atoms": 0.56, "density_g_per_cm3": 9.16, "volume_Å3_per_atom": 17.5, "magnetic_order": "none", "formation_energy_with_spin_orbit_eV_per_atom": -0.174, "band_gap_with_spin_orbit_eV": 0.0, "states_at_fermi_level_with_spin_orbit_per_eV_per_atom": 0.24, "dimensions_of_bonding": 3, "is_polar": false, "nearest_neighbours_Å": {"Ga–Ga": 2.46, "Ir–Ga": 2.58, "Ag–Ga": 2.78}, "neighbours": {"Ir": "8 Ga at 2.58 Å and 2 Ir at 2.88 Å", "Ag": "8 Ga at 2.78 Å and 2 Ag at 2.88 Å", "Ga": "4 Ga (1 at 2.46, 2 at 2.88 and 1 at 2.96 Å), 2 Ir at 2.58 Å and 2 Ag at 2.78 Å"}, "shortest_distances_of_other_pairs_Å": {"Ir–Ag": 3.29}, "lowest_mixture_of_other_formulas": [{"formula": "Ir2Ga9", "space_group": "Pc", "share_of_atoms": 0.597, "formation_energy_eV_per_atom": -0.312, "structure_is_from": "the Materials Project"}, {"formula": "Ag7Ga2", "space_group": "P-62m", "share_of_atoms": 0.214, "formation_energy_eV_per_atom": -0.014, "structure_is_by_analogy": true}, {"formula": "Ir4Ga9", "space_group": "I4_1/acd", "share_of_atoms": 0.189, "formation_energy_eV_per_atom": -0.486, "structure_is_by_analogy": true}], "energy_above_that_mixture_meV_per_atom": 97}, "structure": {"cell": {"a": 6.58, "b": 11.073, "c": 2.882}, "sites": [["Ir", "2a", 0, 0, 0], ["Ag", "2b", 0.5, 0, 0], ["Ga", "8q", 0.225, 0.1398, 0.5]], "relaxed_in": "r²SCAN", "before_relaxation": {"source": "a calculated one from the Alexandria database", "space_group": "Cmmm", "cell": {"a": 6.842, "b": 11.101, "c": 2.886}, "sites": [["Ir", "2a", 0, 0, 0], ["Ag", "2b", 0.5, 0, 0], ["Ga", "8q", 0.2239, 0.1385, 0.5]]}}, "notes_on_the_results": {"notes": ["DFT reaches this structure both by itself and after a learned potential has taken the relaxation's first steps. No distortion of lower symmetry was looked for, except any that an order of spins or orbitals brings, so the crystal may be unstable against one.", "No lower state came from starting with parallel or opposed spins."]}, "run_times": {"relaxation_and_ground_state": ["The learned potential PET-MAD, first guess at the structure, which DFT may not use (6 atoms): 16 s on 4 vCPUs (AMD EPYC).", "r²SCAN single point, 12 runs: from 8 s (6 atoms, 288 k-points, light settings) to 51 s (12 atoms, 144 k-points, spin-polarised, light settings) on 4 vCPUs (Intel Xeon), summing to 4.4 min.", "r²SCAN single point, 2 runs (12 atoms, spin-polarised, light settings): 17 s (160 k-points) and 26 s (216 k-points) on 16 vCPUs (Intel Xeon).", "r²SCAN relaxation, 2 runs (6 atoms): 13 s (128 k-points, 5 steps) and 36 s (396 k-points, 11 steps) on 4 vCPUs (Intel Xeon).", "r²SCAN single point with band energies (6 atoms, 420 k-points, bands at 356 k-points): 12 s on 16 vCPUs (Intel Xeon).", "r²SCAN single point with density of states (6 atoms, 210 k-points, 1,680-point k-mesh for the density of states): 18 s on 4 vCPUs (Intel Xeon).", "r²SCAN+SOC single point with density of states (6 atoms, 210 k-points, 1,680-point k-mesh for the density of states): 28 s on 16 vCPUs (Intel Xeon).", "Together these used 45 vCPU-minutes."]}}